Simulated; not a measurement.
{"formula": "Y2MoCrC3", "space_group": "Cm", "property": "relaxed structure and formation energy", "method": {"name": "r²SCAN", "program": "dft", "known_error": "On magnetic metals in our tests, it missed measured formation enthalpies by 0.08 eV per atom and volumes by 2% on average. Its competing phases and elements may have used any of our builds. Put on one zero, their energies agreed within 0.13 meV per atom in nine of ten, but about one magnetic run in fifty ended in another state."}, "notes": ["A learned potential took the relaxation's first steps, and DFT finished it. No distortion of lower symmetry was looked for, except any that an order of spins or orbitals brings, so the crystal may be unstable against one.", "The hull is built from a list of measured and predicted phases of these elements, in the same method. Most of those were relaxed by a learned potential and then loosely by DFT, which in a few left the potential's cell as it was.", "In our tests the cohesive energies of 22 transition metals missed by 0.4 eV per atom on average, and a compound carries its elements' errors in proportion.", "The states at the Fermi level are averaged over about 0.1 eV.", "A label such as Y1 counts that element's sites, in the structure's order.", "Our list of phases has no other structure of this formula, so none was compared.", "r²SCAN puts the magnetic metals Cr, Fe and Co too low in energy beside many of their compounds, so one that has been made can seem unstable, most of all where that element is among its competing phases. In our tests, the formation energies of CoSb, Co₂P, Zr₂Co, HfCo₂, FeGe, FeSi and Cr₃Si lay about 0.1 to 0.2 eV per atom above measured ones, but those of Pt's alloys with Cr or Fe (CrPt₃, FePt, FePt₃ and Fe₃Pt) lay about as far below.", "r²SCAN can give a metal moments that are too large, or that the real one lacks, and can choose the wrong order."], "structure": {"cell": {"a": 10.887, "b": 3.409, "c": 5.61, "beta": 106.44}, "sites": [["Y", "2a", 0, 0, 0], ["Y", "2a", 0.2163, 0, 0.6375], ["Mo", "2a", 0.4531, 0, 0.4383], ["Cr", "2a", 0.7615, 0, 0.205], ["C", "2a", 0.3171, 0, 0.0879], ["C", "2a", 0.6101, 0, 0.3141], ["C", "2a", 0.8793, 0, 0.5555]], "relaxed_in": "r²SCAN", "before_relaxation": {"source": "a calculated one from the Open Quantum Materials Database", "space_group": "Cm", "cell": {"a": 10.937, "b": 3.383, "c": 5.638, "beta": 106.59}, "sites": [["Y", "2a", 0, 0, 0], ["Y", "2a", 0.2189, 0, 0.6412], ["Mo", "2a", 0.4561, 0, 0.4399], ["Cr", "2a", 0.7632, 0, 0.2079], ["C", "2a", 0.3227, 0, 0.0879], ["C", "2a", 0.6139, 0, 0.3135], ["C", "2a", 0.8788, 0, 0.5587]]}}, "values": {"formation_energy_eV_per_atom": -0.366, "energy_above_hull_meV_per_atom": 30, "cohesive_energy_eV_per_atom": 6.11, "band_gap_eV": 0.0, "states_at_fermi_level_per_eV_per_atom": 0.41, "unenhanced_sommerfeld_coefficient_mJ_per_K2_per_mol_of_atoms": 0.96, "density_g_per_cm3": 6.02, "volume_Å3_per_atom": 14.26, "magnetic_order": "ferromagnetic", "kind_of_order_is_decided_in_this_method": true, "net_moment_μB_per_formula_unit": 0.91, "dimensions_of_bonding": 3, "is_polar": true, "nearest_neighbours_Å": {"Cr–C": 1.91, "Mo–C": 2.02, "Y–C": 2.45}, "neighbours": {"Y1": "5 C (1 at 2.47, 2 at 2.50 and 2 at 2.77 Å), 3 Cr (1 at 3.12 and 2 at 3.24 Å), 4 Mo (2 at 3.15 and 2 at 3.49 Å) and 6 Y at 3.41 to 3.68 Å [1 more C at 3.35 Å]", "Y2": "5 C (1 at 2.45, 2 at 2.52 and 2 at 2.59 Å), 3 Mo (1 at 3.09 and 2 at 3.25 Å), 2 Cr at 3.12 Å and 6 Y at 3.41 to 3.68 Å [2 more Cr at 3.52 Å]", "Mo": "4 C (1 at 2.02, 2 at 2.07 and 1 at 2.10 Å), 2 Cr at 2.72 Å, 7 Y at 3.09 to 3.49 Å and 2 Mo at 3.41 Å", "Cr": "4 C (1 at 1.91, 2 at 1.98 and 1 at 2.02 Å), 2 Mo at 2.72 Å and 5 Y (3 at 3.12 and 2 at 3.24 Å)", "C1": "2 Cr at 1.98 Å, 1 Mo at 2.10 Å and 3 Y (1 at 2.45 and 2 at 2.77 Å)", "C2": "1 Cr at 1.91 Å, 1 Mo at 2.02 Å (Cr–C–Mo 179°) and 4 Y (2 at 2.50 and 2 at 2.52 Å)", "C3": "1 Cr at 2.02 Å, 2 Mo at 2.07 Å and 3 Y (1 at 2.47 and 2 at 2.59 Å)"}, "shortest_distances_of_other_pairs_Å": {"Cr–Cr": 3.41}, "lowest_mixture_of_other_formulas": [{"formula": "Y2Cr2C3", "space_group": "C2/m", "share_of_atoms": 0.5, "formation_energy_eV_per_atom": -0.346, "structure_is_from": "the Materials Project"}, {"formula": "Y2Mo2C3", "space_group": "C2/m", "share_of_atoms": 0.5, "formation_energy_eV_per_atom": -0.446, "structure_is_by_analogy": true}], "energy_above_that_mixture_meV_per_atom": 30}, "notes_on_the_results": {"notes": ["Through its 5 C, Y1 shares edges with 5 Y, 2 Mo and 1 Cr, and corners with 2 Y (Y–C–Y 178°), 2 Mo and 5 Cr. Through its 5 C, Y2 shares edges with 5 Y, 1 Mo and 2 Cr, and corners with 2 Y (Y–C–Y 178°), 5 Mo and 2 Cr. Through its 4 C, Mo shares edges with 3 Y and 2 Cr, and corners with 7 Y, 2 Mo (Mo–C–Mo 111°) and 1 Cr. Through its 4 C, Cr shares edges with 3 Y and 2 Mo, and corners with 7 Y, 1 Mo and 2 Cr (Cr–C–Cr 119°).", "The formation energy is relative to hcp Y (ferromagnetic in r²SCAN, unlike the real metal; the moments lower that metal by about 40 meV per Y atom), bcc Mo, antiferromagnetic bcc Cr and graphite."]}, "run_times": {"relaxation_and_ground_state": ["The learned potential PET-OMat, first guess at the structure, which DFT may not use (7 atoms): 9 s on 4 vCPUs (AMD EPYC).", "r²SCAN single point, 3 runs (7 atoms): from 9 s (108 k-points, spin-polarised) to 23 s (432 k-points, spin-polarised, light settings) on 4 vCPUs (AMD EPYC), summing to 46 s.", "r²SCAN single point, 17 runs: from 6 s (7 atoms, 560 k-points, spin-polarised, light settings) to 49 s (28 atoms, 128 k-points, spin-polarised, light settings) on 16 vCPUs (AMD EPYC), summing to 6.0 min.", "r²SCAN relaxation, 6 runs: from 13 s (7 atoms, 432 k-points, 6 steps) to 69 s (14 atoms, 240 k-points, spin-polarised, 8 steps) on 16 vCPUs (AMD EPYC), summing to 5.0 min.", "r²SCAN single point (14 atoms, 216 k-points, spin-polarised, light settings): 88 s on 16 vCPUs (AMD EPYC).", "r²SCAN single point with band energies (7 atoms, 972 k-points, bands at 586 k-points, spin-polarised): 33 s on 16 vCPUs (AMD EPYC).", "Together these used 3.5 vCPU-hours."]}}